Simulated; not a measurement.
{"formula": "NbRuB", "space_group": "Pmma", "property": "surface energy and work function", "of": {"face": "(3 1 1)", "termination": "RuB, with 2 B at 0.22 Å beneath it as cut"}, "method": {"name": "r²SCAN on a slab", "program": "dft", "known_error": "In our r²SCAN tests, work functions were 0.2 eV too low on average and up to 0.7 (37 faces of 16 crystals), and five elements' mean surface energies within 21% of measurement; compounds' are untested."}, "notes": ["The surface stress is rough: in our test on one face of a metal, it went from 0.8 to 1.9 N/m with the mesh and the thickness.", "The cut breaks 18.3 Nb–Ru (2.71 to 2.87 Å), 14.3 Nb–B (2.37 to 2.68 Å), 13.2 Nb–Nb (3.00 to 3.25 Å), 11.2 Ru–Ru (2.72 to 3.15 Å), 8.2 Ru–B (2.22 to 2.43 Å) and 1.0 B–B (1.91 Å) bonds per nm², for the two new faces together.", "The slab is bare and stoichiometric. A learned potential (PET-OMat) chose its cut and starting positions, from which r²SCAN relaxed it. A reconstruction may have been missed, and no other thickness was tried."], "caution": "The crystal's structure or ground state is in some doubt; see the notes after the results.", "values": {"surface_energy_J_per_m2": 2.79, "work_function_eV": 4.48, "tensile_surface_stress_averaged_over_directions_N_per_m": 3.2, "outer_atoms_move_out_from_slab_middle_A": {"B": -0.1, "Ru": -0.24}}, "structure": {"cell": {"a": 10.908, "b": 3.149, "c": 6.369}, "sites": [["Nb", "2e", 0.25, 0, 0.1434], ["Nb", "4i", 0.0439, 0, 0.7771], ["Ru", "2f", 0.25, 0.5, 0.7966], ["Ru", "4j", 0.1254, 0.5, 0.4273], ["B", "2e", 0.25, 0, 0.5491], ["B", "4j", 0.0826, 0.5, 0.0493]], "relaxed_in": "r²SCAN", "starting_structure": "a calculated one from the Materials Project", "slab": {"atoms": 90, "thickness_A": 11.1, "surface_cell": {"a": 7.11, "b": 14.11, "gamma": 101.9}}}, "ground_state": {"method": "r²SCAN", "program": "dft", "energy_above_hull_meV_per_atom": 9, "magnetic_order": "none"}, "notes_on_the_results": {"notes": ["The remaining notes are on the crystal's structure and ground state.", "Learned potentials relaxed some other structures of this formula and put them higher, and DFT didn't calculate them, so one may still be lower."]}, "run_times": {"this_property": ["The learned potential PET-OMat, first guess at the structure, which DFT may not use (18 atoms): 9 s on 4 vCPUs (AMD EPYC).", "The learned potential PET-OMat, screening and relaxations of candidate slabs, 3 runs (at most 112 atoms): from 66 s (1 face) to 3.7 min (13 faces) on 16 vCPUs (AMD EPYC), summing to 6.0 min.", "r²SCAN relaxation in a fixed cell (90 atoms, 18 k-points, cell with vacuum, 7 steps): 3.3 min on 16 vCPUs (Intel Xeon).", "r²SCAN relaxation in a fixed cell, 2 runs (cell with vacuum): 1.9 min (18 atoms, 72 k-points, 7 steps) and 4.4 min (36 atoms, 48 k-points, 6 steps) on 4 vCPUs (Intel Xeon).", "r²SCAN single point (90 atoms, 32 k-points, cell with vacuum): 6 s on one H100 GPU.", "r²SCAN single point, 5 runs: from 38 s (18 atoms, 990 k-points) to 2.5 min (18 atoms, 960 k-points) on 4 vCPUs, summing to 7.2 min.", "r²SCAN relaxation in a fixed cell (36 atoms, 36 k-points, cell with vacuum, 6 steps): 63 s on 16 vCPUs (AMD EPYC).", "r²SCAN single point, 2 runs (36 atoms): 57 s (540 k-points) and 67 s (90 k-points, cell with vacuum) on 16 vCPUs (AMD EPYC).", "Together these used 4.2 vCPU-hours and 6 s of an H100.", "These runs were for 4 cuts of its faces together."]}}